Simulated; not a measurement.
{"formula": "Cs3HgBr5", "space_group": "Pnma", "property": "band gap", "method": {"name": "HSE06, without phonons or spin–orbit coupling, but for the values that name the coupling", "program": "dft", "known_error": "In our tests on 150 semiconductors to which it gave 1 to 4 eV, HSE06 missed the measured gap by 0.3 eV on average, and was up to about 1 eV too narrow in ionic ones."}, "notes": ["The change that spin–orbit coupling makes to the gap is from HSE06 made self-consistent with it.", "HSE06's band edges weren't searched for again with the coupling, so its gap with that may really be narrower.", "In our tests on 16 gaps under 4 eV, HSE06 with the coupling was 0.2 eV narrower than measured on average, and it can be 1 eV narrower in an ionic crystal."], "caution": "The crystal's structure or ground state is in some doubt; see the notes after the results.", "structure": {"cell": {"a": 9.189, "b": 11.205, "c": 13.847}, "sites": [["Cs", "4c", 0.0756, 0.25, 0.0511], ["Cs", "8d", 0.0786, 0.0162, 0.3308], ["Hg", "4c", 0.1996, 0.25, 0.6113], ["Br", "4c", 0.1226, 0.25, 0.7939], ["Br", "4c", 0.321, 0.25, 0.2619], ["Br", "4c", 0.4557, 0.25, 0.9944], ["Br", "8d", 0.188, 0.545, 0.0641]], "relaxed_in": "r²SCAN+rVV10", "starting_structure": "a measured one from the Crystallography Open Database"}, "values": {"band_gap_eV": 3.62, "gap_type": "direct", "valence_top_at": "Γ", "conduction_bottom_at": "Γ", "least_direct_gap_eV": 3.62, "band_gap_with_spin_orbit_eV": 3.5, "least_direct_gap_with_spin_orbit_eV": 3.5}, "ground_state": {"method": "r²SCAN+rVV10", "program": "dft", "energy_above_hull_meV_per_atom": 0, "band_gap_eV": 2.86, "band_gap_with_spin_orbit_eV": 2.76, "magnetic_order": "none"}, "notes_on_the_results": {"notes": ["The remaining notes are on the crystal's structure and ground state.", "The ground state's band edges weren't searched for again with spin–orbit coupling, so its gap with that may be too wide."]}, "run_times": {"this_property": ["HSE06 single point with band energies (36 atoms, 4 k-points, bands at 6 k-points): 52 s on 32 vCPUs (AMD EPYC).", "HSE06 single point (36 atoms, 4 k-points): 30 s on 32 vCPUs (AMD EPYC).", "HSE06+SOC single point (36 atoms, 4 k-points): 2.2 min on 32 vCPUs (AMD EPYC).", "Together these used 1.9 vCPU-hours."]}}